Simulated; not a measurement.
{"formula": "AgPF6", "space_group": "R-3m", "property": "electric field gradients and quadrupole couplings", "method": {"name": "r²SCAN+rVV10", "program": "dft", "known_error": "In our tests on 74 crystals, 83 quadrupole couplings of various elements lay typically 10% from the measured ones, and within 25% four times in five, though small ones can be far off."}, "notes": ["The gradients are for atoms at rest. Vzz is the tensor's principal value of largest size.", "The remaining notes are on the crystal's structure and ground state.", "r²SCAN+rVV10 puts Cu's and Ag's filled d levels too high, so such a compound's gap is typically 1 to 2 eV too narrow, and can close."], "caution": "The crystal's structure or ground state is in some doubt; see the notes after the results.", "values": {"sites": {"Ag": {"Vzz_1e21_V_per_m2": -0.64, "asymmetry": 0.0, "Vzz_axis": "along c"}, "P": {"Vzz_1e21_V_per_m2": -0.082, "asymmetry": 0.01}, "F": {"Vzz_1e21_V_per_m2": 19.2, "asymmetry": 0.18}}}, "structure": {"cell": {"a": 6.956, "c": 6.546}, "sites": [["Ag", "3a", 0, 0, 0], ["P", "3b", 0, 0, 0.5], ["F", "18h", 0.1091, 0.8909, 0.6439]], "relaxed_in": "r²SCAN+rVV10", "starting_structure": "a calculated one from the Alexandria database"}, "ground_state": {"method": "r²SCAN+rVV10", "program": "dft", "energy_above_hull_meV_per_atom": 0, "magnetic_order": "none"}, "notes_on_the_results": {"notes": ["By Löwdin's projections, Ag's d orbitals hold 9.99 electrons, and dxy + dx²−y² − (dxz + dyz)/2 − dz² is 0.00, with z along the axis of Vzz. These counts move charge from anions to cations, so they compare only between sites with like neighbours, and to about 0.03 electron. A positive imbalance makes Vzz more positive, but uneven p orbitals, which aren't counted, often outweigh it.", "The remaining notes are on the crystal's structure and ground state.", "The crystal's relaxation began in space group C2/m with 8 atoms in the primitive cell, and ended within 0.03 Å of the higher symmetry of space group R-3m.", "The crystal's strongest bonds, judged by their lengths, formed layers before its relaxation, and now form a three-dimensional network."]}, "run_times": {"this_property": ["r²SCAN+rVV10 single point with electric field gradients (8 atoms, 378 k-points): 14 s on 4 vCPUs (AMD EPYC).", "r²SCAN+rVV10 single point (8 atoms, 378 k-points): 18 s on 4 vCPUs (AMD EPYC).", "Together these used 2.1 vCPU-minutes."]}}